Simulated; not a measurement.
{"formula": "PbAu2Cl8", "space_group": "I422", "property": "band gap", "method": {"name": "HSE06, without phonons or spin–orbit coupling, but for the values that name the coupling", "program": "dft", "known_error": "In our one test on a compound with trivalent Cu, Ag or Au, the mixed-valent AgO, HSE06's gap was a few tenths of an eV narrower than the measured one, though it often overstates other metals' gaps between d levels."}, "notes": ["The change that spin–orbit coupling makes to the gap is from HSE06 made self-consistent with it.", "In our tests on five halides of Tl or Pb, HSE06's gap with the coupling was 0.4 to 1.0 eV narrower than the measured one.", "Coordinates of k are in the reciprocal axes of the conventional cell."], "structure": {"cell": {"a": 6.87, "c": 12.326}, "sites": [["Pb", "2a", 0, 0, 0], ["Au", "4d", 0, 0.5, 0.25], ["Cl", "16k", 0.1639, 0.3236, 0.6199]], "relaxed_in": "r²SCAN+rVV10", "starting_structure": "a calculated one from the Open Quantum Materials Database"}, "values": {"band_gap_eV": 2.23, "gap_type": "indirect", "valence_top_at": "zone-boundary point k = (0.5, 0.5, 0.5)", "conduction_bottom_at": "Γ", "least_direct_gap_eV": 2.45, "least_direct_gap_at": "zone-boundary point k = (0.5, 0.5, 0)", "band_gap_with_spin_orbit_eV": 2.21, "least_direct_gap_with_spin_orbit_eV": 2.48}, "ground_state": {"method": "r²SCAN+rVV10", "program": "dft", "energy_above_hull_meV_per_atom": 0, "band_gap_eV": 1.41, "band_gap_with_spin_orbit_eV": 1.39, "magnetic_order": "none"}, "notes_on_the_results": {"notes": ["In hindsight, the test on AgO probably shows no error of HSE06's."]}, "run_times": {"this_property": ["HSE06 single point with band energies, 2 runs (11 atoms): 11 s (16 k-points, bands at 1 k-point) and 59 s (75 k-points, bands at 6 k-points) on 16 vCPUs.", "HSE06+SOC single point with band energies (11 atoms, 16 k-points, bands at 1 k-point): 57 s on 16 vCPUs (AMD EPYC).", "Together these used 34 vCPU-minutes."]}}